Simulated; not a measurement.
{"property": "formation energy and charge levels of a defect in a 2D semiconductor or insulator", "host": "monolayer PtSe₂ (1T)", "formula": "PtSe2", "defect": "Pd on a site of Pt beside O on a site of Se", "symbol": "Pd_Pt–O_Se", "series": ["Atoms on a site of Pt, beside O on a site of Se, in monolayer PtSe₂, with what is put in changing", "Monolayers with Pd on the site of a cation beside O on the site of an anion, with the host changing"], "method": "Plane-wave PAW DFT in our DFT code, on a free-standing monolayer that repeats only in its plane, with no symmetry and no vibrations. r²SCAN+rVV10 made 81 rough relaxations in a cell of 36 sites at one k-point, from different sites, remade bonds, random moves and net spins, and from the lowest neutral shapes among 120 relaxations in a learned potential. The search had no starts from the learned potential PET-MAD. In 3,051 other cases its starts gave a neutral form over 0.1 eV (4% of a typical gap) below the other first starts' in 1.0%, and such a form of another defect in 2.4%. That test covered only neutral states. r²SCAN+rVV10 relaxed the lowest few at each charge in the main cell of 75 sites at Γ, and HSE06, which has no dispersion here, relaxed the lowest few of those, and each charge's shape at the next. r²SCAN+rVV10 also tried HSE06's lowest. rev-vdW-DF2 relaxed only r²SCAN+rVV10's lowest, or failing that HSE06's. Each of these three functionals has its own lattice, which is held. Forces were brought under 0.025 eV/Å. The charges from −2 to +2 were tried. The screened hybrid is a single point on HSE06's structure. It is r²SCAN with a share of exact exchange that follows the sheet's calculated screening, from 6% at short range to 100% at long range. Spin–orbit coupling is only in the values that name it, which are single points with any moment along the normal. Each listed charge's lowest state in the main cell was tested by our DFT code's search for lower electronic states. A charged cell is corrected to a lone defect by our own form of the dielectric-slab correction (after Komsa and others, Phys. Rev. X 4, 031044), with r²SCAN+rVV10's static polarisabilities and the far atoms' potentials.", "lab_check_and_known_error": "This kind missed its lab check for levels, sites and ionisation energies, and passed it for the type of doping. The levels were measured by tunnelling in Mo and W dichalcogenides on substrates, while these sheets are free, and are themselves uncertain by 0.1 to 0.35 eV. With spin–orbit shifts added, HSE06's one-electron levels missed 21 measured depths by 0.30 eV on average (14% of the gap, against a mark of 10%), mostly by being shallower, and ordered 87% of clearly different pairs rightly. Its charge transition levels missed 12 by 0.29 eV (15%), the screened hybrid's by 0.27 (14%), and both ordered only 55% rightly. HSE06 had the measured type of doping in 24 of 26 cases, and the site, shape or spin in 10 of 14, some of them measured on thicker crystals, and two hosts' ionisation energies missed by 3% on average. Before doubtful measurements were set aside those were 25 of 29, 10 of 15 and, for three hosts, 6%. No formation energy was checked against a measurement. In r²SCAN+rVV10, and mostly in Mo and W dichalcogenides, a cell about twice as large moved formation energies and levels by 0.02 eV on average (under 1% of the mean energy or gap), though a shallow carrier's can move by 0.2. In that functional VASP repeated 49 formation energies to 0.02 eV on average (0.7% of their mean size), and 99 levels to under 0.01 eV (0.3% of the gap). In 59 cases from across this kind, a search with three times the starts found an HSE06 state that was over 0.1 eV lower (4% of a typical gap) at 10 of 195 charges, by up to 0.85 eV, though at none in a Mo or W dichalcogenide.", "definitions": "A defect counts as named while its guests stay near their sites and no other atom leaves its own by most of a bond. Other defects of the same atoms, such as swaps, weren't searched in full. Charge transition levels are thermodynamic, between the lowest shapes and spins found at each charge, and include the weakly screened energy of charging a sheet in vacuum. Of the band gaps, only the screened hybrid's and G₀W₀'s have that energy too, so a level just beyond another method's edge (a negative depth) can be inside a free sheet's gap. The screened hybrid's depths can be a few tenths of an eV too large, as its gap is mostly wider than G₀W₀'s and lacks spin–orbit coupling. A substrate or a dielectric would narrow the gap, and make donors and acceptors shallower. A carrier spreads over the cell if its mean weight on the outer half of the atoms is over 60% of that on all. A charge that is only such a carrier isn't counted, and a method that doesn't hold a charge has no value for its levels. A defect that is positive at mid-gap acts as a donor, and one that is negative as an acceptor, while a neutral one may still be a deep trap. There two charges are given where a level lies within 0.1 eV, and a neutral defect's spread carrier counts as given up. The screening length is 2π times the in-plane polarisability. One-electron levels are Kohn–Sham eigenvalues above that method's valence band, aligned by the far atoms with no charge correction. They're among the ten bands on either side of the last filled one, less those that spread over the cell. Without spin or spin–orbit coupling each holds two electrons. HSE06's solid reservoirs have r²SCAN+rVV10's cells, which are scaled to its own minimum unless they hold layers, chains or molecules. In a limit that is rich in one of the host's elements, the monolayer sets the other's, and no further compound is considered. A method in which the monolayer is unstable against its elements has no such limits. Heights count from the bent sheet, and nearest atoms are in Å from the defect's middle, with z along the normal. Moments are Hirshfeld's. A small v is a vacancy.", "notes": ["HSE06 suits metals poorly, so its formation energies that rest on metallic Pt are less sure, though the levels don't rest on that. In HSE06, r²SCAN+rVV10 and rev-vdW-DF2 that metal has a cohesion of about 4.9, 6.1 and 5.9 eV an atom.", "HSE06 suits metals poorly, so its formation energies that rest on metallic Pd are less sure, though the levels don't rest on that. In HSE06, r²SCAN+rVV10 and rev-vdW-DF2 that metal has a cohesion of about 3.0, 4.4 and 4.0 eV an atom.", "In r²SCAN+rVV10 the level to the charge +2 lies well inside the valence band, and isn't listed.", "At the charge +1, HSE06 didn't hold a further hole at the defect.", "In r²SCAN+rVV10 the level to the charge -2 lies well inside the conduction band, and isn't listed."], "host_values": {"lattice_constants_Å": {"HSE06": [3.692], "r²SCAN+rVV10": [3.684], "rev-vdW-DF2": [3.719]}, "bonds_in_HSE06_Å": {"Pt–Se": [2.5]}, "band_gap_eV": {"HSE06": 1.98, "screened hybrid": 2.47, "r²SCAN+rVV10": 1.57, "rev-vdW-DF2": 1.3, "r²SCAN+rVV10 with spin–orbit coupling": 1.4, "G₀W₀ from r²SCAN, on HSE06's structure": 2.35}, "valence_band_from_the_vacuum_eV": {"HSE06": -6.13, "screened hybrid": -6.44, "r²SCAN+rVV10": -5.95, "rev-vdW-DF2": -5.86, "r²SCAN+rVV10 with spin–orbit coupling": -5.75}, "static_screening_length_in_r²SCAN+rVV10_Å": 45.9, "formation_energy_eV_per_formula_unit": {"HSE06": -1.55, "r²SCAN+rVV10": -1.06, "rev-vdW-DF2": -0.88}}, "formation_energy_when_neutral_eV": {"from fcc Pd, O₂ gas, fcc Pt and solid Se (P3_121)": {"HSE06": 1.42, "r²SCAN+rVV10": 0.78, "rev-vdW-DF2": 0.57}, "on the two limits": "They are lower bounds, since a guest's own compounds with the host's elements may form first, which can raise them by several eV.", "Pt-rich, with Pd from fcc Pd and O from O₂ gas": {"HSE06": 0.64, "r²SCAN+rVV10": 0.25, "rev-vdW-DF2": 0.13}, "Se-rich, with Pd from fcc Pd and O from O₂ gas": {"HSE06": -0.13, "r²SCAN+rVV10": -0.28, "rev-vdW-DF2": -0.31}}, "energy_to_part_it_into_its_two_neutral_defects_eV": {"HSE06": 0.01, "r²SCAN+rVV10": 0.03, "rev-vdW-DF2": 0.02}, "charge_with_the_Fermi_level_at_mid_gap": {"HSE06": "0", "screened hybrid": "0", "r²SCAN+rVV10": "0", "rev-vdW-DF2": "0"}, "charges_stable_within_the_gap": {"HSE06": [0, -1], "screened hybrid": [0, -1]}, "charge_transition_levels": [{"transition": "(0/-1)", "from_the_vacuum_eV": {"HSE06": -4.49, "screened hybrid": -4.46, "r²SCAN+rVV10": -4.4, "rev-vdW-DF2": -4.42, "r²SCAN+rVV10 with spin–orbit coupling": -4.41}, "above_the_valence_band_eV": {"HSE06": 1.64, "screened hybrid": 1.99, "r²SCAN+rVV10": 1.55, "rev-vdW-DF2": 1.45, "r²SCAN+rVV10 with spin–orbit coupling": 1.35}, "below_the_conduction_band_eV": {"HSE06": 0.33, "screened hybrid": 0.49, "r²SCAN+rVV10": 0.02, "rev-vdW-DF2": -0.14, "r²SCAN+rVV10 with spin–orbit coupling": 0.05}}], "agreement_of_the_methods": "HSE06, r²SCAN+rVV10 and rev-vdW-DF2 agree on the sign of the formation energy from the elements, and span 0.85 eV, or 60% of the largest. HSE06, screened hybrid, r²SCAN+rVV10 and rev-vdW-DF2 agree on its charge at mid-gap. From the vacuum, the 4 functionals' (0/-1) levels span 0.09 eV, or 5% of HSE06's gap.", "states": [{"charge": 0, "method": "HSE06", "net_spin_μB": 0, "structure": "One Pd lies 0.07 Å along the normal and 0.13 Å sideways from a site of Pt, with 1 O at 2.18 Å and 5 Se at 2.45, 2.48 (×2) and 2.51 (×2) Å. One O lies 0.58 Å inwards from a site of Se, with 2 Pt at 2.15 Å and 1 Pd at 2.18 Å. The two sites are 2.50 Å apart. The Pd and the O are 2.18 Å apart.", "Bader_charges_e": ["Pd +0.45", "O -0.90"], "one_electron_levels_in_the_gap_eV": {"HSE06": ["1.79: empty, 52% on Se, 20% on Pd, 20% on Pt, 8% on O", "1.87: empty, 63% on Se, 20% on Pt, 17% on Pd"], "r²SCAN+rVV10 with spin–orbit coupling": ["1.14 (×2): empty", "1.25 (×2): empty"]}, "nearest_atoms": ["Pd 0.00 -1.02 -0.15", "O 0.00 1.02 0.61", "Pt -1.74 2.00 -0.18", "Pt 1.74 2.00 -0.18", "Se 1.80 -2.11 1.21", "Se -1.80 -2.11 1.21", "Se 0.00 -3.20 -1.28", "Se 1.88 -0.11 -1.50", "Se -1.88 -0.11 -1.50", "Se 0.00 3.16 -1.51", "Se -3.57 0.97 1.21", "Se 3.57 0.97 1.21", "Se -1.77 4.09 1.20", "Se 1.77 4.09 1.20", "Pt 1.83 -4.31 -0.01", "Pt -1.83 -4.31 -0.01", "Pt 3.67 -1.14 -0.09", "Pt -3.68 -1.14 -0.09"]}, {"charge": -1, "method": "HSE06", "net_spin_μB": 1, "structure": "One Pd lies on a site of Pt, with 5 Se at 2.48 (×4) and 2.65 Å. One O lies 0.49 Å inwards and 0.28 Å sideways from a site of Se, with 2 Pt at 2.09 Å. The two sites are 2.50 Å apart. The Pd and the O are 2.50 Å apart.", "largest_moments_μB": ["Pd 0.41", "Se 0.30", "O 0.10"], "Bader_charges_e": ["Pd +0.38", "O -0.90"], "one_electron_levels_in_the_gap_eV": {"HSE06": ["0.71: up, filled, 59% on Se, 23% on Pd, 9% on O, 9% on Pt", "0.16: down, filled, 55% on Se, 29% on O, 14% on Pt"], "r²SCAN+rVV10 with spin–orbit coupling": ["0.15: filled", "0.83: filled", "1.36: empty"]}, "charge_correction_eV": 0.76, "nearest_atoms": ["Pd 0.00 -1.18 -0.11", "O 0.00 1.18 0.72", "Pt -1.72 1.98 -0.15", "Pt 1.72 1.98 -0.15", "Se 1.80 -2.27 1.21", "Se -1.80 -2.27 1.21", "Se 1.83 -0.15 -1.42", "Se -1.83 -0.15 -1.42", "Se 0.00 -3.49 -1.42", "Se 0.00 3.13 -1.50", "Se -1.77 4.08 1.21", "Se 1.77 4.08 1.21", "Se -3.54 0.91 1.23", "Se 3.54 0.91 1.23", "Pt 3.65 -1.21 -0.07", "Pt -3.66 -1.21 -0.07", "Pt 1.83 -4.43 -0.05", "Pt -1.84 -4.43 -0.05"]}], "lowest_neutral_shapes_of_the_search": [{"method": "r²SCAN+rVV10, roughly, in the small cell", "above_the_lowest_eV": 0.0, "net_spin_μB": 0, "structure": "One Pd lies 0.05 Å along the normal and 0.13 Å sideways from a site of Pt, with 1 O at 2.19 Å and 5 Se at 2.47, 2.49 (×2) and 2.52 (×2) Å. One O lies 0.56 Å inwards from a site of Se, with 2 Pt at 2.17 Å and 1 Pd at 2.19 Å. The two sites are 2.51 Å apart. The Pd and the O are 2.19 Å apart."}, {"method": "r²SCAN+rVV10, roughly, in the small cell", "above_the_lowest_eV": 2.23, "net_spin_μB": 0, "structure": "One Se lies 0.22 Å outwards and 1.24 Å sideways from a site of Se, with 1 O at 1.78 Å, 1 Pd at 2.42 Å and 1 Pt at 2.59 Å. From it, that site's other neighbours are 1 Pt at 3.73 Å. One Pd lies 0.21 Å along the normal and 0.18 Å sideways from a site of Pt, with 5 Se at 2.42, 2.47, 2.49, 2.53 and 2.57 Å. One O lies 0.33 Å outwards and 1.15 Å sideways from a site of Se, with 1 Se at 1.78 Å and 1 Pt at 2.17 Å. From it, that site's other neighbours are 1 Pt at 3.70 Å. The Pd and the O are 2.86 Å apart."}], "run_times": ["r²SCAN+rVV10 single point in our DFT code (36 atoms): 16 s on 4 vCPUs (AMD EPYC).", "r²SCAN+rVV10 rough relaxations of the search, up to eight in turn, in our DFT code, 18 runs (36 atoms): 48 to 954 s each on 4 vCPUs (AMD EPYC 9755).", "relaxations with a learned potential, and not DFT (36 atoms): 3 s on one shared H100.", "r²SCAN+rVV10 single point in our DFT code, 4 runs (75 atoms): 33 to 193 s each on 16 vCPUs (AMD EPYC, AMD EPYC 9755).", "r²SCAN+rVV10 relaxation in our DFT code, 11 runs (75 atoms): 104 to 388 s each on 16 vCPUs (AMD EPYC 9755, Intel Xeon Platinum 8375C).", "HSE06 single point in our DFT code (75 atoms): 195 s on 16 vCPUs (AMD EPYC).", "HSE06 relaxation in our DFT code, 5 runs (75 atoms): 14 to 31 s each on one H100.", "HSE06 search for a lower electronic state in our DFT code, 2 runs (75 atoms): 39 to 57 s each on one H100.", "r²SCAN+rVV10 search for a lower electronic state in our DFT code, 2 runs (75 atoms): 328 to 693 s each on 16 vCPUs (AMD EPYC 9755).", "screened hybrid single point in our DFT code (75 atoms): 23 s on one H200.", "screened hybrid single point with a search for a lower electronic state in our DFT code, 2 runs (75 atoms): 43 to 86 s each on one H100.", "rev-vdW-DF2 single point in our DFT code (75 atoms): 33 s on 16 vCPUs (AMD EPYC).", "rev-vdW-DF2 relaxation with a search for a lower electronic state in our DFT code, 2 runs (75 atoms): 90 to 344 s each on 16 vCPUs (AMD EPYC 9755).", "r²SCAN+rVV10 spin–orbit single point in our DFT code (75 atoms): 12 s on one H100.", "r²SCAN+rVV10 spin–orbit single point with a search for a lower electronic state in our DFT code, 2 runs (75 atoms): 19 to 30 s each on one H100."]}